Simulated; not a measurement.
{"formula": "Mg2Pd4InSb", "space_group": "R-3m", "property": "optical response and colour of a metal", "method": {"name": "r²SCAN", "program": "dft", "known_error": "In our tests on 21 metals, its reflectance near 633 nm missed the measured one by 4 percentage points in the median, but by 19 to 28 in copper, TiN and AuAl₂, and in an earlier test by 38 in VN."}, "notes": ["The spectrum is that of independent particles, without local fields or spin–orbit coupling. The free electrons' damping isn't calculated, but taken as 0.1 eV. The transitions between bands are smeared by 0.1 eV, and their lifetimes, which would smooth peaks and dips, are left out.", "A reflectance is a flat surface's at normal incidence, and the colour is that of its mirror reflection in daylight. They and ε are means over polarisations. The film is free-standing and has that mean ε, and the sunlight is AM1.5G. The sphere is far smaller than the wavelength, and a value for a range is a mean over photon energy. The dip is the lowest clear local minimum from 390 to 750 nm, and its place is only rough.", "The lowest plasmon is taken as the first energy at which ε₁ rises through zero with an ε₂ under 2, or under 5 if that zero is sharp. The strongest peak of energy loss can lie far higher. Over 8 eV ε₁ often grazes zero, so the plasmon can be many eV wide, and another zero could have counted. Its energy hasn't been tested against measurement."], "values": {"unscreened_plasma_energy_of_free_electrons_eV": 6.37, "least_unscreened_plasma_energy_over_polarisations_eV": 5.98, "polarisation_of_plasmon_and_onset": "none, as they are those of the mean ε", "lowest_plasmon_eV": 14.12, "interband_onset_eV": null, "reflectance_percent": {"450 nm": 38, "550 nm": 32, "633 nm": 61, "650 nm": 66}, "permittivity_at_633_nm": {"ε1": -5.1, "ε2": 4.6}, "dip_in_reflectance": {"wavelength_nm": 520, "reflectance_percent": 29}, "interband_ε2": {"0.5 eV": 57, "0.75 eV": 29, "1 eV": 19, "1.25 eV": 11, "1.5 eV": 6.6, "2 eV": 4.0, "3 eV": 11, "5 eV": 5.9}, "plasmonic_quality_−ε1/ε2_at_633_nm": 1.1, "colour_CIELAB": {"L*": 68, "a*": 22, "b*": 1, "C*": 22}, "sunlight_absorbed_by_an_opaque_piece_percent": 34, "daylight_through_a_10_nm_film_percent": 58, "width_of_hyperbolic_range_eV": 0.0, "absorption_of_a_small_sphere_in_water_um2_per_um3": {"400 to 700 nm": 27, "700 to 1350 nm": 4.4}, "mean_interband_ε2_from_800_to_2500_nm": 22}, "structure": {"cell": {"a": 4.565, "c": 22.333}, "sites": [["Mg", "6c", 0, 0, 0.2517], ["Pd", "6c", 0, 0, 0.1257], ["Pd", "6c", 0, 0, 0.3751], ["In", "3a", 0, 0, 0], ["Sb", "3b", 0, 0, 0.5]], "relaxed_in": "r²SCAN", "starting_structure": "a calculated one from the Alexandria database"}, "ground_state": {"method": "r²SCAN", "program": "dft", "energy_above_hull_meV_per_atom": 10, "magnetic_order": "none"}, "notes_on_the_results": {"notes": ["The free electrons' plasma energy is 6.37 eV (6.6 across c and 6.0 along c). The mean ε₁ first rises through zero at 2.25 eV, but with an ε₂ of 5.2 that is too damped to count as a plasmon. The lowest zero that is sharp, or has little loss, is the plasmon at 14.12 eV. By axis, the lowest plasmons are: none under 8 eV (a zero at 2.21 eV is too damped) across c and 2.30 eV along c.", "Up to 8 eV, the mean ε₂ of the transitions between bands has local peaks of 11 at 3.2 eV and 5.8 at 7.0 eV. It is already over 1 at 0.3 eV, the lowest energy that is looked at, so no onset is given. A clear window, in which it stays under 1 just above the plasmon, is looked for only where the plasmon lies under 5 eV.", "At 633 nm, by axis, ε is −4.2 + 4.6i across c and −6.9 + 4.4i along c. Depending on the polarisation, it reflects 56% across c and 70% along c, a contrast of 14 points.", "Between 0.5 and 5 eV, a small sphere of it in water absorbs with its most prominent peak at 2.07 eV, where its cross-section for each volume is 45 μm² per μm³ and ε is −4.4 + 4.1i for the polarisation that absorbs most. By 5 eV that cross-section has risen further, to 71. The sphere's plasmon needs ε₁ near −3.5 and a small ε₂.", "From 6.80 eV to 7.15 eV, ε₁ is negative for one polarisation and positive for another, and that is the widest of several such stretches. But to count as hyperbolic it has to be larger in size than ε₂ in both, and no such range is 0.05 eV wide. Within that stretch it comes nearest at 7.03 eV, where ε is 0.37 + 6.0i across c and −0.34 + 5.4i along c."]}, "run_times": {"this_property": ["r²SCAN single point with independent-particle optics (8 atoms, 500 k-points, 123 bands, k·p interpolation between the k-points): 81 s on 4 vCPUs (AMD EPYC)."]}}